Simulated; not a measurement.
{"formula": "LiNbO3", "space_group": "R3c", "property": "point defect", "of": {"defect": "interstitial Li"}, "method": {"name": "HSE06 supercell at one k-point, with the atoms relaxed from where r²SCAN left them after a search in PBEsol, and corrected for its size, with r²SCAN's changes of energy in a larger supercell of 190 atoms", "program": "VASP 6.6.1, with our DFT code for the band gap and the permittivities, and pydefect 0.10.1 for the correction", "known_error": "This sort of defect wasn't checked systematically, but donors' levels deeper than 0.1 eV were 0.3 eV from measured ones on average, and anion vacancies' 0.5 eV; those tests had no larger supercell and no relaxation in the hybrid."}, "notes": ["Charges from +1 to −1 were calculated, in a supercell of 80 atoms whose images lie 10.3 Å apart. There, at one mean-value k-point, away from Γ, VASP relaxed ten defect structures with PBEsol, and then, with r²SCAN, the best at each charge that the defect held. A relaxation stops, often at its first step in the second functional, once it is predicted to gain under 4 meV more in the first or 8 meV in the second, and that gain is counted. One that runs out of steps may have up to 50 meV left. The size correction (after Kumagai and Oba) uses a static permittivity of 24 to 39 by axis.", "Only its likeliest places were calculated, so a lower one may have been missed. Only the nearest neighbours are listed, so longer bonds may be left out.", "In such a compound of Nb, HSE06's gap may be too wide as well as too narrow, and the levels' depths err with it.", "The remaining notes are on the crystal's structure and ground state.", "In a wide-gap oxide of Ti, V, Nb, Ta, Mo or W, the gap in r²SCAN is typically 0 to 15% below the measured edge of absorption, by our tests."], "caution": "Some of these results are doubtful; see the notes after them.", "values": {"host_band_gap_eV": 5.12, "stable_charges": [1, 0], "further_charges_may_be_stable": true, "transition_levels": [{"charges": "+1/0", "above_valence_band_eV": 4.42, "below_conduction_band_eV": 0.7}], "capture_of_a_carrier": {"charge_before": 0, "captures": "hole", "zero_phonon_line_eV": 4.42, "relaxation_energy_eV": 0.65, "mean_phonon_energy_meV": 86, "huang_rhys_factor": 7.5, "classical_barrier_to_nonradiative_capture_eV": 5.51, "emission_peak_if_radiative_eV": 3.78, "emission_width_at_300_K_eV": 0.58}}, "structure": {"cell": {"a": 5.137, "c": 13.885}, "sites": [["Li", "6a", 0, 0, 0], ["Nb", "6a", 0, 0, 0.2178], ["O", "18b", 0.0448, 0.3436, 0.2808]], "relaxed_in": "r²SCAN", "starting_structure": "a measured one from the Crystallography Open Database"}, "ground_state": {"method": "r²SCAN", "program": "our DFT code", "energy_above_hull_meV_per_atom": 0, "magnetic_order": "none"}, "notes_on_the_results": {"notes": ["VASP then relaxed the perfect cell and three of the defect's structures in HSE06, on the same lattice. The perfect cell's atoms moved by up to 0.03 Å, which gained 0.18 eV, and the defect's structures were given the same moves beforehand. The valence-band top is the perfect cell's highest level, moved by r²SCAN's step from its k-point to the true top. The gap of 5.12 eV is HSE06's by our DFT code on r²SCAN's structure, plus the 0.09 eV by which relaxing widened it at the cell's k-point.", "With r²SCAN, VASP also relaxed the states that are stable or nearly so in a larger supercell, of 190 atoms whose images lie 13.7 Å apart, and corrected them likewise. That changed their energies by +0.03 eV at +1 and +0.01 eV at 0. HSE06 wasn't run in that cell, and its energies at those charges are given the same changes.", "As the Fermi level rises through the gap, the defect's charge goes from +1 to 0. (+1/0) lies 4.42 eV above the valence-band top and 0.70 eV below the conduction-band bottom. No negative state was found to be stable in the gap (but no starting structure put a second electron into the first one's distortion).", "Counting from the valence-band top, the study from r²SCAN's energies, in HSE06's gap of 5.03 eV on r²SCAN's structure, has (+1/0) at 4.46 eV. That study's energy at a charge of 0 isn't plain r²SCAN's, whose self-interaction tends to spread a carrier. The trapped electron's energy is taken from its orbital, as calculated in the same structure without that carrier. Not all of that study's levels are settled.", "At a charge of +1, it has 6 O at 2.01 to 2.13 Å and 1 Li at 2.08 Å. At a charge of 0, with one unpaired electron and 53% of the atoms' spin on one Nb, it has 6 O at 2.04 to 2.14 Å, 1 Li at 2.10 Å and 1 Nb at 2.49 Å.", "The defect's own relaxation in HSE06 gained 0.01 eV at +1 and 0.03 eV at 0. With self-interaction taken out, the study in r²SCAN traps an electron 0.57 eV from the conduction-band bottom, at a charge of 0. Methods can differ by half an eV or more on such a carrier, even on one structure.", "At a charge of 0 the defect can capture a hole from the valence-band top, which frees 4.42 eV. The atoms then move, by 1.4 amu^½ Å in mass-weighted distance, and give 0.65 eV to phonons, so the emission peaks at 3.78 eV. Of that relaxation, 0.29 eV is the correction for the cell's size, mostly for the ions' polarisation beyond it. The motion and its forces are only those within the cell. By the forces that set off that motion, the phonons' mean energy is 86 meV, and so the Huang–Rhys factor is 7.5. That makes the band 0.56 eV wide at half its height in the cold, and 0.58 eV at 300 K. The two states' parabolas cross 5.5 eV up, which is the classical barrier to capture without light. Any error in HSE06's gap passes into these energies. Stiff modes rule the phonons' mean energy, so the Huang–Rhys factor is a lower bound. In our one test, HSE06 put the emission of C in GaN 0.6 eV too low."]}, "run_times": {"this_property": ["Our DFT code, r²SCAN single point (10 atoms, 108 k-points): 6 s on 4 vCPUs (AMD EPYC).", "Our DFT code, HSE06 single point with band energies (10 atoms, 4×4×4 k-mesh, bands at 5 k-points): 23 s on 16 vCPUs (AMD EPYC).", "Our DFT code, r²SCAN single point with band energies (10 atoms, 6×6×6 k-mesh, bands at 4 k-points): 8 s on 4 vCPUs (AMD EPYC).", "Our DFT code, r²SCAN DFPT Γ-point phonons, permittivity and Born charges with their ground state (10 atoms, 108 k-points, 108-point k-mesh for the density and further k-points of its own for the field's response): 26 s on 4 vCPUs (AMD EPYC 9R45).", "pydefect, finite-size charge corrections, 22 runs: 2 to 4 s each on 4 vCPUs, summing to 54 s.", "Its runs, timed or not, include those on the perfect crystal, and the semilocal search for the defect's structures."]}}